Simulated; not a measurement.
{"formula": "Tl2Ni3F8", "space_group": "C2/m", "property": "refractive index and optical absorption", "method": {"name": "r²SCAN+U by independent particles, moved to HSE06's gap, without excitons, local fields, phonons or spin–orbit coupling", "program": "dft", "known_error": "We have no test on magnets, and in our tests on 54 other crystals with direct gaps over 1.2 eV, it missed the refractive index measured below the gap by 3% on average."}, "notes": ["In a magnet one shift for all transitions is crude, and those within an ion's own shell, which colour many such crystals, are missing. Local fields would lower the index and the absorption most for light polarised perpendicular to its layers. In our tests on four layered semiconductors, that index less the one within the layers was 0.2 to 0.6 too high, so a large birefringence may be half the real one, and a small one many times too small or of the wrong sign. If p, d or f levels of Tl form a band edge, spin–orbit coupling mixes them, which can brighten a weak or forbidden transition, though not one that parity forbids, and can shrink the spread between polarisations.", "Spin–orbit coupling, which is left out, narrows the band gap by an estimated 0.12 eV, and may move the onsets by as much.", "The onsets share the error of HSE06's gap. In our tests on 44 magnetic insulators of 3d metals, HSE06 missed the measured gap, mostly an edge of absorption, by 0.7 eV on average, and was usually too wide.", "Coordinates of k are in the reciprocal axes of the conventional cell.", "The remaining notes are on the crystal's structure and ground state.", "In our tests on five chlorides and bromides, the gap in r²SCAN with a U was up to 1.5 eV too narrow. We have tested no fluoride, whose gap may be several eV too narrow.", "With spin–orbit coupling a gap in r²SCAN+U is usually too narrow, so it needn't be nearer the real one than the gap without.", "r²SCAN+U can choose the wrong magnetic order, or give one to a crystal that really has none."], "caution": "The crystal's structure or ground state is in some doubt; see the notes after the results.", "values": {"refractive_index_at_long_wavelengths": 1.67, "electronic_permittivity": 2.8, "refractive_index_at_589_nm": 1.7, "refractive_index_at_589_nm_by_polarisation": {"nearly perpendicular to the bc plane": 1.68, "at 7° from c": 1.71, "along b": 1.72}, "birefringence_at_long_wavelengths": 0.035, "birefringence_at_589_nm": 0.044, "abbe_number": 32, "onset_of_direct_absorption_at_1_per_μm_eV": 4.97, "onset_above_band_gap_eV": 0.26, "onset_of_direct_absorption_at_10_per_μm_eV": 5.3, "direct_absorption_at_589_nm_per_μm": 0, "efficiency_of_an_ideal_solar_cell_0.5_μm_thick_by_direct_absorption_percent": 0.0}, "structure": {"cell": {"a": 13.456, "b": 6.144, "c": 5.298, "beta": 108.39}, "sites": [["Tl", "4i", 0.2879, 0, 0.83], ["Ni", "2a", 0, 0, 0], ["Ni", "4h", 0, 0.2541, 0.5], ["F", "4i", 0.0815, 0, 0.3988], ["F", "4i", 0.4102, 0, 0.548], ["F", "8j", 0.0823, 0.2269, 0.8843]], "relaxed_in": "r²SCAN+U (U = 2.4 eV on Ni)", "starting_structure": "a calculated one from the Alexandria database"}, "ground_state": {"method": "r²SCAN+U", "program": "dft", "energy_above_hull_meV_per_atom": 33, "magnetic_order": "ferromagnetic", "kind_of_order_is_decided_in_this_method": false}, "notes_on_the_results": {"notes": ["Every transition is moved up by 0.79 eV, which makes the least direct gap 4.97 eV, as in HSE06. The band gap in HSE06 is 4.71 eV, and without phonons nothing is absorbed between the two.", "The transition across r²SCAN+U's least direct gap, at a point near k = (0.87, 0.41, −0.52), is weak: its Kane energy 2|p|²/m is 0.31 eV, as a mean over polarisations. The first transition at that point whose mean Kane energy is 1 eV or more lies 0.40 eV higher.", "Some polarisation reaches 1 per μm at 4.97 eV, and at 5.32 eV all of them do, a spread of 0.35 eV. The first polarisation lies along b and the last perpendicular to the bc plane, 90° apart.", "Up to 12 eV, the mean ε₂, smoothed by 0.1 eV, has a peak of 3.2 at 8.8 eV.", "The remaining notes are on the crystal's structure and ground state.", "The magnetic order is undecided, since the lowest states are too close to rank with confidence.", "The gap depends on the order: in r²SCAN+U and on the same k-points, another state, with opposed spins and no net moment, has a gap that is 0.17 eV wider."]}, "run_times": {"this_property": ["HSE06 single point with band energies (13 atoms, 30 k-points, bands at 7 k-points, spin-polarised): 30 s on 16 vCPUs (AMD EPYC).", "r²SCAN+U single point with independent-particle optics (13 atoms, 192 k-points, 96-point k-mesh for the optics, 130 bands, k·p interpolation between the k-points, spin-polarised): 24 s on 16 vCPUs (AMD EPYC).", "r²SCAN+U single point with independent-particle optics (13 atoms, 192 k-points, 1 k-point for the optics, 40 empty bands, spin-polarised): 39 s on 16 vCPUs (Intel Xeon).", "Together these used 25 vCPU-minutes."]}}